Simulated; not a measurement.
{"material": "amorphous Al₄₄Ti₃₃Si₁₇La₆ oxide", "nominal_atomic_percent": {"Al": 16.0, "La": 2.18, "O": 63.64, "Si": 6.18, "Ti": 12.0}, "how_its_cells_were_made": "The learned potential PET-MAD-S 1.6 cooled 6 melts of about 100 atoms (starting temperature 3000 to 3700 K) at 67 to 81 K/ps, with its pressure corrected to DFT's, to 45% of their starting temperature, and then to 300 K in a few ps. VASP, in r²SCAN+rVV10 without spin, then relaxed each glass's atoms and volume at 0 K. Springs kept the hot anions from pairing. So fast a quench leaves more disorder than a real glass has, and the composition may really crystallise or unmix.", "cells": 6, "density": {"method": "The volume that VASP's r²SCAN+rVV10 gave after the learned potential's quench.", "known_error": "It was 4% from the measured density (root mean square) in 45 oxide glasses and dense films.", "g_per_cm3": 3.53}, "thermal_conductivity": {"method": "Calculated by the harmonic theory of Allen and Feldman, in r²SCAN+rVV10 without spin, by our plane-wave PAW DFT code. That relaxed each cell's atoms again at its volume, to 0.003 eV/Å, and found its force constants by perturbation theory, at 500 eV and Γ. They were interpolated to 4×4×4 wavevectors, with the long-ranged forces of the Born charges. A mode's diffusivity sums its couplings to the others by the heat flux, and we gave that sum's delta function a Gaussian's standard deviation of 1.4 meV, which is four spacings of the lower half of the modes. The modes have Bose–Einstein statistics, and the structure is frozen at every temperature. Anharmonicity, the long free paths of sound waves, any electrons' heat and a film's interfaces are left out.", "known_error": "It usually reads low, and it failed its check on films. For about 55 bulk oxide glasses at room temperature, it gave a median 0.8 of the measured value, and 0.65 to 1.1 for eight in ten. About a quarter of those were measured as diffusivities, which we multiplied by our own heat capacities. For 19 oxide and nitride films the median was 0.8 too, but that range was 0.5 to 1.6, and it predicted the changes between one laboratory's films no better than assuming none. In–Zn and In–Ga–Zn oxides read 0.45 to 0.75, and no oxide of Hf or Zr could be checked. Other temperatures are nearly unchecked, and the cold values can be much lower still, as Si₃N₄'s was at 100 K.", "numerical_tests": "In tests on three to fourteen oxide cells each, other k-points, a higher cutoff or HSE06 moved the value at 300 K by under 2%. Twice the atoms moved Al₂O₃'s by 2%, and SiO₂'s by −1 ± 8%. VASP's force constants, with our own sum, agreed within 3% in two cells.", "at_300_k_w_per_m_k": 1.09, "its_standard_error_over_the_cells": 0.02, "by_cell_at_300_k_w_per_m_k": {"1": 1.12, "2": 1.01, "3": 1.15, "4": 1.13, "5": 1.06, "6": 1.07}, "thermal_diffusivity_at_300_k_mm2_per_s": 0.461, "by_temperature_w_per_m_k": {"100 K": 0.466, "150 K": 0.697, "200 K": 0.87, "250 K": 0.996, "300 K": 1.09, "400 K": 1.21, "500 K": 1.28, "600 K": 1.32}}, "minimum_thermal_conductivity": {"method": "Cahill and Pohl's formula, for comparison, with the speeds of sound from Voigt's averages of VASP's r²SCAN+rVV10 elastic constants. For those a learned potential proposed how the ions follow a strain.", "known_error": "For about 75 oxides and nitrides, the value at 300 K was a median 1.0 times the measured one, and 0.7 to 1.6 for eight in ten. Such cells' Young's moduli average about a fifth under the measured ones, so the speeds are probably a tenth low.", "longitudinal_and_transverse_speeds_km_per_s": [6.44, 3.57], "at_300_k_w_per_m_k": 1.2, "at_high_temperature_w_per_m_k": 1.5}, "thermodynamics": {"method": "Our harmonic sums over the same r²SCAN+rVV10 modes of our DFT code, at constant volume.", "known_error": "They weren't checked against measurements. They leave out anharmonicity, expansion, the glass transition and the configurational entropy.", "heat_capacity_j_per_g_k": {"100 K": 0.225, "150 K": 0.371, "200 K": 0.493, "250 K": 0.591, "300 K": 0.668, "400 K": 0.774, "500 K": 0.839, "600 K": 0.881}, "vibrational_entropy_at_300_k_j_per_k_and_mole_of_atoms": 15.3, "zero_point_energy_mev_per_atom": 86.0}, "vibrations": {"method": "Our sums over the same harmonic r²SCAN+rVV10 modes and Allen–Feldman diffusivities of our DFT code, with the cells pooled. A participation ratio is 1 where all atoms share a mode's energy equally.", "known_error": "They weren't checked against measurements. In four cells of various glasses, VASP's wavenumbers agreed within about 5 cm⁻¹ (root mean square). So small a cell describes the lowest band poorly, and overstates a localised mode's participation ratio.", "columns": ["per cent of the modes", "their mean diffusivity in mm²/s", "per cent of the conductivity at 300 K", "their mean participation ratio at Γ", "per cent of the infrared intensity at Γ, by the Born charges of every cell"], "by_wavenumber_per_cm": {"0 to 100": [4.6, 0.823, 12.0, 0.21, 0.7], "100 to 200": [12.9, 0.595, 23.7, 0.42, 2.8], "200 to 300": [15.7, 0.499, 22.5, 0.47, 5.9], "300 to 400": [14.6, 0.438, 16.6, 0.47, 11.9], "400 to 500": [12.3, 0.376, 10.3, 0.43, 14.3], "500 to 600": [10.6, 0.332, 6.6, 0.37, 13.4], "600 to 700": [8.9, 0.291, 4.0, 0.32, 15.9], "700 to 800": [7.0, 0.267, 2.3, 0.24, 12.0], "800 to 900": [5.3, 0.225, 1.1, 0.16, 9.9], "900 to 1000": [5.1, 0.198, 0.7, 0.13, 6.5], "1000 to 1100": [2.2, 0.132, 0.2, 0.06, 4.8], "1100 to 1200": [0.9, 0.091, 0.0, 0.03, 1.9]}}, "dielectric_response": {"method": "Perturbation theory in r²SCAN+rVV10 by our DFT code, on a shifted 2×2×2 mesh, with the ions' part from the harmonic modes at Γ. One soft mode can dominate that part in a cell, so these are medians over every cell.", "known_error": "These weren't themselves checked against measurements. In 356 oxide cells both constants were a median 2% above those of a method in VASP, whose static constant erred by about 25% against measured oxides. That one was 1.6 to 1.8 times too high for five of nine films with much La or Zr, and only 0.4 to 0.6 of the four highest measured constants, those of Nb₂O₅, SrTa₂O₆, LaLuO₃ and a bismuth borate.", "electronic_dielectric_constant": 3.6, "static_dielectric_constant": 14.2, "mean_born_charges_e": {"Al": 3.01, "La": 4.21, "O": -2.06, "Si": 3.43, "Ti": 4.38}}, "run_times": ["r²SCAN+rVV10 relaxation, perturbation theory with a field and Allen–Feldman sums in our DFT code, 6 runs (99 to 102 atoms): 387 to 590 s each on 16 vCPUs (AMD EPYC)."]}